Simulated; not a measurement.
{"formula": "V2Cr13", "space_group": "P-1", "property": "orbital make-up of the electronic states", "method": {"name": "r²SCAN, with Löwdin's projections of the states", "program": "our DFT code", "known_error": "In our tests on 61 crystals, our DFT code and VASP agreed within 0.05 eV on a centre and 1 point on a share nine times in ten, but another choice of orbitals often changes a share by 10 to 60% of itself, and typically moves a centre by 0.1 eV, or by 0.3 for an early metal's d and 0.7 for a metal's p."}, "notes": ["Our DFT code projects the states on free atoms' orbitals, made orthogonal by Löwdin's method, and our own script averages over energy, so counts and shares are approximate.", "A shell's centre is the mean energy of the middle 80% of its filled states, over all its element's atoms, and its marks are the means around their 10% and 90% points. Its count includes its share of the bonds, so a formally empty shell has one too.", "Energies are from the Fermi level, and states are counted down to −17 eV. A shell may have gaps between its marks, so its centre is a mean and needn't be a level. Weight in a distant band can pull a mark far out, and the centre too.", "Densities of states are of both spins, and are converged to about 5%, except beside narrow peaks and in dips. Those at the Fermi level are averaged over about 0.1 eV, so beside a steep edge they take in its tail.", "The rest of the states lies in shells that aren't named, such as most elements' outer s, or in no orbital, as between the atoms. Most metals' empty p shells aren't projected on, so their neighbours' counts and shares take in part of that weight.", "The remaining notes are on the crystal's structure and ground state.", "r²SCAN puts the magnetic metals Cr, Fe and Co too low in energy beside many of their compounds, so one that has been made can seem unstable, most of all where that element is among its competing phases.", "r²SCAN can give a metal moments that are too large, or that the real one lacks, and can choose the wrong order."], "values": {"filled_shells": {"V 3d": {"electrons_per_atom": 3.9, "centre_eV": -1.37, "lower_mark_eV": -3.2, "upper_mark_eV": -0.2}, "Cr 3d": {"electrons_per_atom": 5.1, "centre_eV": -1.94, "lower_mark_eV": -3.4, "upper_mark_eV": -0.8}}, "states_at_the_fermi_level_per_eV_per_atom": 0.51, "mean_states_per_eV_per_atom_in_ranges_from_the_fermi_level": {"−1.5 to 0 eV": 1.44, "−0.3 to 0 eV": 0.68, "0 to 0.3 eV": 0.31, "0 to 1.5 eV": 0.35}, "shares_at_the_fermi_level_percent": {"Cr 3d": 44, "V 3d": 34, "the rest": 22}, "states_at_the_fermi_level_per_eV_per_atom_of_its_element": {"V 3d": 1.28, "Cr 3d": 0.26}}, "structure": {"cell": {"a": 4.901, "b": 6.604, "c": 6.619, "alpha": 66.63, "beta": 82.38, "gamma": 82.14}, "sites": [["V", "2i", 0.1321, 0.8014, 0.4674], ["Cr", "1a", 0, 0, 0], ["Cr", "2i", 0.0656, 0.3991, 0.7337], ["Cr", "2i", 0.2026, 0.2008, 0.1985], ["Cr", "2i", 0.2658, 0.5992, 0.935], ["Cr", "2i", 0.3318, -0.0004, 0.667], ["Cr", "2i", 0.4016, 0.4, 0.3999], ["Cr", "2i", 0.4684, 0.8, 0.1329]], "relaxed_in": "r²SCAN", "starting_structure": "a calculated one from the Open Quantum Materials Database"}, "ground_state": {"method": "r²SCAN", "program": "our DFT code", "energy_above_hull_meV_per_atom": 14, "magnetic_order": "antiferromagnetic"}, "notes_on_the_results": {"notes": ["Within 1.5 eV of the Fermi level the density of states, per eV and atom and averaged over about 0.1 eV, is highest (2.23) at −1.20 eV. Within 1.5 eV of the Fermi level it is lowest (0.12) at +0.55 eV."]}, "run_times": {"this_property": ["Our DFT code, r²SCAN single point with density of states (30 atoms, 144 k-points, 847-point k-mesh for the density of states, spin-polarised): 6.8 min on 16 vCPUs (AMD EPYC)."]}}